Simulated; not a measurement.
{"formula": "La2(HPO3)3·H2O", "space_group": "C2/c", "property": "spin–orbit splittings at the band edges", "method": {"name": "r²SCAN with spin–orbit coupling", "program": "dft", "known_error": "In our tests on 11 semiconductors with no atom heavier than tellurium, r²SCAN's split-off energies were typically 5% under the measured ones (in Carrier and Wei, arXiv:cond-mat/0403409), while its gaps are usually too narrow, and its spin splittings have had only one test against measurement (Sakano et al., arXiv:1205.3005)."}, "notes": ["The bands, and so the gap, were made self-consistent with spin–orbit coupling, with no atom moved.", "The crystal has an inversion, which with time reversal keeps every level twofold, so no band's spins are split.", "Coordinates of k are in the reciprocal axes of the conventional cell.", "The remaining notes are on the crystal's structure and ground state.", "The gap in r²SCAN is typically 20 to 30% too narrow, by our tests."], "structure": {"cell": {"a": 20.885, "b": 6.71, "c": 14.149, "beta": 101.34}, "sites": [["La", "8f", 0.1132, 0.116, 0.1555], ["La", "8f", 0.2167, 0.0004, 0.9159], ["H", "8f", 0.0036, 0.4034, 0.1759], ["H", "8f", 0.0328, 0.2676, 0.8621], ["H", "8f", 0.0609, 0.4437, 0.673], ["H", "8f", 0.092, 0.4125, 0.4642], ["H", "8f", 0.1719, 0.366, 0.7579], ["P", "8f", 0.0598, 0.0775, 0.8822], ["P", "8f", 0.1332, 0.3697, 0.5529], ["P", "8f", 0.2161, 0.4933, 0.8149], ["O", "8f", 0.0049, 0.0701, 0.377], ["O", "8f", 0.0501, 0.4235, 0.1953], ["O", "8f", 0.0944, 0.254, 0.6146], ["O", "8f", 0.1037, 0.0399, 0.8082], ["O", "8f", 0.1072, 0.0895, 0.9798], ["O", "8f", 0.1607, 0.4318, 0.0976], ["O", "8f", 0.1807, 0.3108, 0.3215], ["O", "8f", 0.1921, 0.2529, 0.5322], ["O", "8f", 0.2243, 0.0178, 0.7331], ["O", "8f", 0.2361, 0.3807, 0.912]], "relaxed_in": "r²SCAN", "starting_structure": "a calculated one from the Materials Project"}, "values": {"r²SCAN_gap_without_the_coupling_eV": 5.44, "r²SCAN_gap_with_the_coupling_eV": 5.42, "valence_top_at": "near k = (1, 0.17, 0)", "conduction_bottom_at": "Γ", "valence_spin_splitting_meV": 0, "valence_spin_splitting_coefficient_α_eV_Å": 0, "conduction_spin_splitting_meV": 0, "conduction_spin_splitting_coefficient_α_eV_Å": 0}, "ground_state": {"method": "r²SCAN", "program": "dft", "energy_above_hull_meV_per_atom": 31, "magnetic_order": "none"}, "notes_on_the_results": {"notes": ["Without the coupling, neither edge is a threefold level that lies clear of the other bands, so no split-off energy is given."]}, "run_times": {"this_property": ["r²SCAN+SOC single point with band energies (80 atoms, 12 k-points, with a search for the band edges over many further k-points): 2.3 h on 16 vCPUs (AMD EPYC)."]}}